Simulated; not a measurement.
{"formula": "C6H6CuIN2O", "space_group": "P2_1/c", "property": "band gap under pressure", "method": {"name": "r²SCAN+rVV10, from cells of slightly less and more volume with the shape and atoms relaxed, at 0 K", "program": "dft", "known_error": "In our tests of r²SCAN on nine mostly stiff crystals without moments, the gap's dE/d ln V was on average 1.0 eV from the measured one and its dE/dP 7 meV per GPa, though a soft crystal's error per GPa can be many times that."}, "notes": ["Its molecules, chains or layers are only weakly bound to one another, so the modulus, and any slope per GPa, is rough.", "The slopes leave out spin–orbit coupling, which can change them.", "The remaining notes are on the crystal's structure and ground state.", "r²SCAN+rVV10 puts Cu's and Ag's filled d levels too high, so such a compound's gap is typically 0.6 to 1.1 eV too narrow, and can close."], "caution": "Some of these results are doubtful; see the notes after them.", "structure": {"cell": {"a": 13.459, "b": 3.984, "c": 14.987, "beta": 106.87}, "sites": [["Cu", "4e", 0.0394, 0.1622, 0.3066], ["C", "4e", 0.2058, 0.0234, 0.4795], ["C", "4e", 0.2634, 0.1929, 0.8704], ["C", "4e", 0.3049, 0.0167, 0.5429], ["C", "4e", 0.3183, 0.6561, 0.1309], ["C", "4e", 0.3646, 0.1897, 0.9288], ["C", "4e", 0.3861, 0.1641, 0.5159], ["O", "4e", 0.4043, 0.6143, 0.7657], ["N", "4e", 0.1851, 0.164, 0.3949], ["N", "4e", 0.4087, 0.7143, 0.1865], ["H", "4e", 0.1407, 0.5931, -0.0033], ["H", "4e", 0.2439, 0.0814, 0.8015], ["H", "4e", 0.2495, 0.7498, 0.1473], ["H", "4e", 0.4247, 0.0751, 0.9041], ["H", "4e", 0.4644, 0.1615, 0.5628], ["H", "4e", 0.474, 0.5067, 0.7892], ["I", "4e", 0.0594, 0.1624, 0.1396]], "relaxed_in": "r²SCAN+rVV10", "starting_structure": "a measured one from the Crystallography Open Database"}, "values": {"gap_slope_with_pressure_meV_per_GPa": -37.7, "gap_slope_with_log_volume_eV": 0.64, "least_direct_gap_slope_with_log_volume_eV": 0.65, "hydrostatic_bulk_modulus_GPa": 17.1}, "ground_state": {"method": "r²SCAN+rVV10", "program": "dft", "energy_above_hull_meV_per_atom": 316, "band_gap_eV": 0.75, "band_gap_with_spin_orbit_eV": 0.7, "magnetic_order": "none"}, "notes_on_the_results": {"notes": ["With 2% less and more volume (steps of 0.02 in ln V), and the shape and atoms relaxed, the pressure changes by +0.37 and −0.31 GPa, which is a bulk modulus of 17.1 GPa. Each 1% of volume changes a by 0.35%, b by 0.36% and c by 0.42%, and the angles too.", "The r²SCAN+rVV10 gap changes by −13 meV when squeezed and by +13 meV when stretched, so dE/d ln V is 0.64 eV and dE/dP is −37.7 meV per GPa.", "The least direct gap changes by −14 meV when squeezed and by +12 meV when stretched, so its dE/d ln V is 0.65 eV and its dE/dP is −38.1 meV per GPa.", "A slope of under 1 eV in the volume is within the method's error, so even its sign is unsure."]}, "run_times": {"this_property": ["r²SCAN+rVV10 relaxation in a fixed cell, 9 runs (68 atoms, 56 k-points): from 18 s (1 step) to 3.0 min (10 steps) on 16 vCPUs, summing to 13 min.", "r²SCAN+rVV10 single point with band energies, 3 runs (68 atoms): from 18 s (32 k-points, bands at 35 k-points) to 54 s (40 k-points, bands at 43 k-points) on 16 vCPUs, summing to 93 s.", "Together these used 3.8 vCPU-hours."]}}